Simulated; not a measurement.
{"formula": "Na3SbS4", "space_group": "P-42_1c", "property": "the optical frequencies, with the atoms that move in each", "method": {"name": "lattice dynamics at Γ, starting from the crystal as relaxed in r²SCAN", "program": "our DFT code", "run_in": "r²SCAN", "as_run": ["Our DFT code calculated the vibrations at Γ by perturbation theory in r²SCAN, for the relaxed crystal."], "in_general": "The harmonic frequencies at the zone centre of the primitive cell are calculated in the ground state's own method and magnetic order, for a metal or an insulator. They leave out the longitudinal shift, anharmonicity and the rest of the zone, so they can't show that a crystal is stable. Against 15 or more crystals' measurements, r²SCAN's and HSE06's highest frequency was typically 2 or 3% off, more if soft. Our DFT code gives the force constants, or VASP the forces on displaced atoms, from which our own scripts take them. The scripts impose the crystal's symmetry and the acoustic sum rule, and find the modes."}, "notes": ["Our DFT code calculated the vibrations at Γ by perturbation theory in r²SCAN, for the relaxed crystal."], "structure": {"cell": {"a": 7.133, "c": 7.34}, "sites": [["Na", "2a", 0, 0, 0], ["Na", "4d", 0, 0.5, 0.0783], ["Sb", "2b", 0, 0, 0.5], ["S", "8e", 0.1702, 0.2104, 0.3191]], "relaxed_in": "r²SCAN", "starting_structure": "a measured one from the Crystallography Open Database"}, "values": {"lowest_optical_vibration_at_Γ_in_cm⁻¹": 27, "highest_vibration_at_Γ_without_the_longitudinal_shift_in_cm⁻¹": 392}, "notes_on_the_results": {"notes": ["Optical vibrations at Γ in cm⁻¹, each with the element that has the largest share of its kinetic energy: 27 (×2, 58% Na), 58 (×2, 84% Na), 72 (90% Na), 74 (84% Na), 77 (×2, 47% Sb), 77 (57% Sb), 93 (×2, 56% S), 113 (×2, 81% S), 116 (92% S), 123 (56% S), 129 (×2, 84% Na), 134 (89% Na), 137 (89% Na), 141 (×2, 91% Na), 142 (65% Na), 142 (56% S), 154 (99% S), 159 (×2, 49% Na), 162 (76% S), 176 (89% S), 177 (×2, 85% Na), 180 (88% S), 191 (74% S), 196 (94% S), 196 (×2, 59% S), 212 (×2, 70% S), 363 (100% S), 366 (100% S), 379 (78% S), 380 (×2, 78% S), 391 (73% S), 392 (×2, 72% S). In a polar crystal these are the transverse frequencies.", "Each element's frequency in cm⁻¹, if one of its atoms moved in every primitive cell, all in step, with the other atoms held, as a root mean square over sites and directions: Na 131, Sb 210 and S 234. The root mean square of all the frequencies at Γ, with the three acoustic ones as zero, is 198 cm⁻¹."]}, "run_times": {"this_calculation": ["Our DFT code, r²SCAN DFPT Γ-point phonons with their ground state (16 atoms, 48 k-points): 62 s on 16 vCPUs (Intel Xeon)."]}}